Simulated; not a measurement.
{"formula": "SrSnS2", "space_group": "P2_1/c", "property": "Seebeck coefficient against doping and temperature", "of": {"carriers": "electrons"}, "method": {"name": "Boltzmann equation at a constant relaxation time, on HSE06's bands with spin–orbit coupling, as our own script fitted them to its levels and r²SCAN's", "program": "The DFT code and BoltzTraP2 26.3.1", "known_error": "In our only tests with gaps over 1 eV in r²SCAN, on three oxides and TiCoSb, whose gaps reach 2.2 eV, it fell short of all 14 measured coefficients, typically by a third. Our checks add no k-points between the lines that a note describes, so a value can occasionally be off by several times what they show, above all where many bands cross near an edge, as in a supercell."}, "notes": ["Each mass is that of one parabolic band with as many electrons and the same conductivity or Seebeck coefficient.", "The values without an axis are for grains of all orientations side by side. In so low a symmetry the axes are the conductivity's principal ones, which are found anew at each doping and temperature.", "While one sign of carrier conducts, the coefficient depends on how the relaxation time changes with energy, and not on its length. The second set of values has scattering in proportion to the density of states, which in doped crystals missed measurements by more, nearly always falling short, and sometimes had the wrong sign.", "The highest power factor is sought among the dopings of 10¹⁷ to 10²¹ per cm³ that give the coefficient the carriers' own sign, and leave the Fermi level within 0.5 eV of the gap.", "Doping only moves the Fermi level in the static crystal's bands, which is crude at 10²¹ per cm³. Phonon drag and polarons are left out, and whether the crystal can be so doped or so heated isn't calculated.", "The remaining notes are on the crystal's structure and ground state.", "The gap in r²SCAN+rVV10 is typically 20 to 30% too narrow, by our tests."], "structure": {"cell": {"a": 5.94, "b": 11.751, "c": 5.986, "beta": 95.4}, "sites": [["Sr", "4e", 0.0451, 0.1226, 0.2617], ["Sn", "4e", 0.4688, 0.6265, 0.7041], ["S", "4e", 0.097, 0.1236, 0.7663], ["S", "4e", 0.4479, 0.6543, 0.1357]], "relaxed_in": "r²SCAN+rVV10", "starting_structure": "a calculated one from the Open Quantum Materials Database"}, "values": {"net_doping_per_cm3": [1e+18, 1e+19, 1e+20, 1e+21], "seebeck_coefficient_microvolt_per_K": {"300 K": [-474, -281, -118, -29], "600 K": [-576, -379, -194, -60], "900 K": [-634, -436, -245, -91]}, "seebeck_coefficient_with_scattering_by_density_of_states_microvolt_per_K": {"300 K": [-411, -219, -67, 2], "600 K": [-506, -310, -132, -11], "900 K": [-564, -366, -178, -30]}, "seebeck_coefficient_by_axis_microvolt_per_K": {"best conducting": {"300 K": [-465, -271, -111, -28], "600 K": [-567, -370, -186, -56], "900 K": [-625, -427, -236, -81]}, "second": {"300 K": [-477, -320, -147, -30], "600 K": [-617, -418, -220, -68], "900 K": [-663, -464, -268, -103]}, "third": {"300 K": [-540, -305, -113, -31], "600 K": [-572, -375, -191, -68], "900 K": [-638, -440, -250, -118]}}, "conductivity_over_relaxation_time_1e18_per_ohm_m_s": {"300 K": [0.078, 0.78, 7.7, 54], "600 K": [0.073, 0.73, 7.0, 52], "900 K": [0.066, 0.66, 6.3, 48]}, "conductivity_over_relaxation_time_by_axis_1e18_per_ohm_m_s": {"best conducting": {"300 K": [0.18, 1.8, 16, 100], "600 K": [0.16, 1.6, 15, 99], "900 K": [0.14, 1.3, 13, 91]}, "second": {"300 K": [0.028, 0.28, 4.1, 40], "600 K": [0.038, 0.38, 4.2, 39], "900 K": [0.04, 0.4, 4.1, 37]}, "third": {"300 K": [0.026, 0.27, 2.6, 18], "600 K": [0.025, 0.25, 2.4, 17], "900 K": [0.022, 0.22, 2.1, 17]}}, "undoped_seebeck_coefficient_microvolt_per_K": {"900 K": -48}, "undoped_seebeck_coefficient_with_scattering_by_density_of_states_microvolt_per_K": {"900 K": 396}, "undoped_seebeck_coefficient_by_axis_microvolt_per_K": {"best conducting": {"900 K": -386}, "second": {"900 K": 205}, "third": {"900 K": 490}}, "undoped_conductivity_over_relaxation_time_1e18_per_ohm_m_s": {"900 K": 9.1e-05}, "undoped_conductivity_over_relaxation_time_by_axis_1e18_per_ohm_m_s": {"best conducting": {"900 K": 0.00015}, "second": {"900 K": 6.5e-05}, "third": {"900 K": 6.1e-05}}, "undoped_carriers_of_each_sign_per_cm3": {"900 K": 700000000000000.0}, "fermi_level_above_the_conduction_band_bottom_eV": {"300 K": [-0.07, -0.01, 0.08, 0.33], "600 K": [-0.21, -0.09, 0.05, 0.31], "900 K": [-0.37, -0.19, 0.0, 0.29]}, "conductivity_mass_in_electron_masses": {"300 K": [0.36, 0.36, 0.37, 0.52], "600 K": [0.39, 0.39, 0.4, 0.55], "900 K": [0.43, 0.43, 0.44, 0.58]}, "seebeck_mass_in_electron_masses": {"300 K": [0.86, 0.88, 0.95, 0.96], "600 K": [0.95, 0.95, 0.98, 1.0], "900 K": [0.99, 0.99, 1.0, 1.1]}, "highest_power_factor_over_relaxation_time_1e10_W_per_m_K2_s": {"300 K": 11, "600 K": 29, "900 K": 47}, "doping_at_that_power_factor_per_cm3": {"300 K": 1e+20, "600 K": 2e+20, "900 K": 4e+20}, "seebeck_coefficient_at_that_power_factor_microvolt_per_K": {"300 K": -116, "600 K": -143, "900 K": -151}, "gap_of_these_bands_eV": 1.82}, "ground_state": {"method": "r²SCAN+rVV10", "program": "dft", "energy_above_hull_meV_per_atom": 0, "magnetic_order": "none"}, "notes_on_the_results": {"notes": ["The bands are r²SCAN's, corrected by a fit to HSE06's own levels at 36 k-points. Near the edges the fit misses a point that is left out of it by about 3 meV, on average.", "The bands have a gap of 1.82 eV, against a gap of 1.55 eV in r²SCAN with spin–orbit coupling.", "Within 0.3 eV of their bottom, the conduction bands have minima at the zone-boundary point k = (0.5, 0, 0) (one valley) and at a point near k = (0.37, 0, 0.38) (2 valleys, 0.04 eV higher). Here k is in the reciprocal axes of the conventional cell. Valleys with a barrier of under 15 meV between them count as one. Where two bands cross, the interpolation can make the crossing look like a valley.", "The sums count the calculated bands' states within 1.2 eV of the band edges, with BoltzTraP2's limit on the Fermi function's argument (fd._FD_XMAX) set to 60. For the second set, our script finds the mean squared velocity at each energy in bins of 0.005 meV, on up to eight randomly shifted k-meshes.", "BoltzTraP2 interpolated the bands from 2,854 k-points that symmetry leaves distinct, and misses further points near the edges by about 1 meV. The crystal's lattice planes lie up to 11.8 Å apart, so each k-point near a band edge was put on a line of 16 across the zone, at right angles to those planes. As a check, the sums were repeated with lines of half as many, and with a Fourier series that is smoother from one line to the next, each time with other random shifts. That changes the given tables of Seebeck coefficients and conductivities by 2% or less, with a coefficient's size taken as at least 86 μV/K and at most 500.", "The undoped values hang on the gap, and the coefficient above all on the assumption that electrons and holes have the same relaxation time. At 900 K the two sets disagree even in its sign, so the bands alone don't settle it. At 900 K they hold only for a perfect crystal, since a real one's defects can outnumber so few carriers. At 300 and 600 K so few carriers cross the gap that they aren't given."]}, "run_times": {"this_property": ["r²SCAN single point (16 atoms, 24 k-points): 13 s on 4 vCPUs (AMD EPYC).", "r²SCAN single point (16 atoms, 100 k-points): 12 s on 16 vCPUs (AMD EPYC).", "r²SCAN single point with band energies, 2 runs (16 atoms, 24 k-points): 10 s (bands at 33 k-points) and 15 s (bands at 78 k-points) on 16 vCPUs (AMD EPYC).", "r²SCAN single point with band energies, 2 runs (16 atoms, 24 k-points, bands at 10 k-points): 15 to 16 s each on 4 vCPUs (AMD EPYC).", "r²SCAN+SOC single point with band energies, 11 runs (16 atoms, 24 k-points): from 24 s (bands at 39 k-points) to 85 s (bands at 71 k-points) on 16 vCPUs, summing to 9.2 min.", "Gaussian-process model of a hybrid's correction to the bands, 3 runs: 2 to 3 s each on 4 vCPUs (AMD EPYC), summing to 8 s.", "HSE06+SOC single point with band energies, 2 runs (16 atoms, 8 k-points, light settings): 4.0 min (bands at 12 k-points) and 4.2 min (bands at 18 k-points) on 16 vCPUs (Intel Xeon).", "r²SCAN+SOC single point with band energies, 24 runs (16 atoms, 24 k-points): from 57 s to 3.9 min (both of those: bands at 97 k-points) on 16 vCPUs (Intel Xeon), summing to 50 min.", "BoltzTraP2, band interpolation and Boltzmann transport, 3 runs (16 atoms, 12 bands): from 61 s (1,858 irreducible k-points) to 1.9 min (2,854 irreducible k-points) on 4 vCPUs, summing to 4.2 min.", "BoltzTraP2, band interpolation and search for valleys (16 atoms, 12 bands, 543 irreducible k-points): 14 s on 4 vCPUs (Intel Xeon).", "Together these used 19 vCPU-hours."]}}